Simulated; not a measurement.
{"step": "SiCl3I* → SiCl2I* + Cl*", "face": "NiSi(010)", "about": "Part of a network of reactions for the thermal atomic layer deposition of NiSi on itself. The slab was cut from the crystal at rev-vdW-DF2's lattice (a = 5.156, b = 3.364, c = 5.600 Å), and is 6.7 Å thick, with its lowest 40% of atoms held and Ni and Si outermost. In rev-vdW-DF2 its surface energy is 16% above that of the lowest face that was tried, (111), at chemical potentials midway between those of the film's equilibria with its two neighbouring solids. In rev-vdW-DF2's tests of this slab with Cl, CO and an adatom, a finer k-mesh than the energies' moved an energy of adsorption by up to 0.01 eV (0.9%), a wider cell (where the site was the same) by 0.05 eV (3.9%), and more held layers by 0.03 eV (2.3%), where the percentages are of those energies' mean size. Large adsorbates in the wide cell also shift the top atoms sideways, by up to 0.5 Å, which those tests don't cover. ", "method": "Plane-wave PAW DFT in our DFT code. rev-vdW-DF2 made the structures and vibrations, from starts that learned potentials proposed, and r²SCAN+rVV10, optB88-vdW and RPBE are single points on those structures. optB88-vdW is close kin to rev-vdW-DF2, so their agreement shows little, and RPBE has no dispersion, so it binds large fragments too weakly. A star marks what is adsorbed. Each fragment is alone in its cell on a clean face, where a film that grows is crowded and rough. Energies are electronic, with no zero-point energy unless they say so. The slab is Ni40Si40, with its lowest 32 atoms held, in a cell of 1.16 nm² by 25 Å, with a dipole correction. Its k-mesh is 2×2 shifted for structures and 3×3 shifted for energies, which are extrapolated from a Gaussian smearing of 0.2 eV. Each energy had a search for lower electronic states. rev-vdW-DF2's also tested for a magnet, and the other methods have spin only where it found one. Wavenumbers are with the slab held still, so by the reduced mass the stretch of a bond to one of its atoms is too low, by up to about half where that atom is much the lighter. Reactants and products are each at their lowest found, and apart, from runs that aren't among those timed here. For a metal complex that any cycle doses, a whole silane, H2, O2, O3 and N2O, that is only among the forms in which it lands from the gas. Free molecules and solids were relaxed in rev-vdW-DF2 too, in cells and meshes of their own, and each method has one cutoff for them and the slab. Atoms count as bonded within 1.22 times the sum of their covalent radii plus 0.1 Å, and hollows of different stacking aren't told apart.", "search": "The learned potential PET-MAD began 36 scans and 80 guesses with the bonds half made, and refined the lowest. Another learned potential climbed from 32 copies of the lowest tops. DFT tried 4 of the lowest paths, and a lower one may exist. Moves between sites and conformers are taken to be faster than the step. One calculator jumped between all these structures, which is the likely cause of any warning on its trajectory's energy.", "known_errors": ["Against 15 barriers of small molecules on Ru, Rh, Ir and NiAl, derived from measurements (three are those of functionals that match molecular beams, one of them RPBE), the mean absolute error was 0.41 eV (46% of the mean size) in rev-vdW-DF2, 0.50 (55%) in r²SCAN+rVV10, 0.35 (39%) in optB88-vdW and 0.16 (18%) in RPBE. On average rev-vdW-DF2 put the 7 from the gas 0.56 eV (77%) too low, the 5 splittings on the surface 0.29 eV (31%) too low and the 3 recombinations 0.28 eV (22%) too high. In rev-vdW-DF2, 29 differences between them of over 0.2 eV (0.87 on average) were 58% off, and 86% had the right sign. So rev-vdW-DF2 missed our pass mark (0.2 eV and 25%, with differences under 50% off and 85% right in sign). RPBE met it. Trends between faces are barely tested. No measured case had a halogen, a precursor or a large ligand, or was on Mo or a silicide.", "A random 162 steps were searched again on PET-MAD alone, about three times as hard and from another seed. In rev-vdW-DF2 its top was over 0.1 eV lower (about 14% of a typical barrier) in 24, and that much higher in 11. Only 10 of the lower ones were converged saddles that lead to the products, and those were at most 0.5 eV lower.", "As a test of the program alone, VASP made r²SCAN+rVV10 single points on the same structures for 1099 steps of smaller fragments without spin. Its barriers differed from our DFT code's by a mean 0.004 eV (0.6% of their mean size), and by at most 0.03."], "outcome": "On the lowest proposed path DFT couldn't converge this step's saddle, so the barrier is only an estimate, which may be too high or too low. The top is no stationary point: DFT relaxed it with its reacting coordinates held where PET-MAD's path was highest, and with springs on any other bond within the adsorbate that was about to part. ", "reaction_energy_eV": {"rev-vdW-DF2": -1.33, "r²SCAN+rVV10": -1.54, "optB88-vdW": -1.3, "RPBE": -1.0, "range": "0.54 eV, 42% of their mean size (0.24 eV without RPBE)", "signs": "agree"}, "in_rev-vdW-DF2": {"apart": {"SiCl3I*": "I to 1 Ni", "Cl*": "Cl to 1 Si", "SiCl2I*": "Si to 1 Si; I to 1 Ni"}, "at_the_top": {"bonds_to_the_slab_Å": {"I5–Ni(s)": [2.81]}, "own_bonds_Å": {"Cl1–Si2": 2.04, "Si2–Cl3": 2.16, "Si2–Cl4": 2.04, "Si2–I5": 2.47}, "bader_charge_e": -0.02, "bader_charges_e": {"Cl1": -0.71, "Si2": 2.43, "Cl3": -0.7, "Cl4": -0.72, "I5": -0.32}, "work_function_eV": {"clean": 5.01, "with_it": 4.48}, "d_band_centre_of_the_bonded_atoms_when_clean_eV": -1.77, "largest_move_of_a_slab_atom_Å": 0.15, "wavenumbers_cm-1": "18 26 29 42 49 51 103 115 145 172 174 271 398 522 582", "structure_Å": "Cl1 0.00 0.00 5.65; Si2 0.19 -0.37 3.66; Cl3 -0.04 1.50 2.59; Cl4 2.05 -1.10 3.27; I5 -1.58 -1.89 2.86; Ni(s) -1.36 -1.86 0.06"}}, "notes": ["SiCl3I* is taken as it lands from the gas, with no full bond from its Si to the slab. A form with one may be much lower, and may be the one in which it lands on another face.", "In RPBE the reactant lies above the free molecule at this structure, so that method's rates here mean little."], "run_times": ["a search for a fragment's poses with the learned potential PET-MAD (85 atoms): 358 s on 16 vCPUs (Intel Xeon).", "a search for a step's saddles with the learned potential PET-MAD (85 atoms): 3,540 s on 16 vCPUs (AMD EPYC).", "rev-vdW-DF2 search for a saddle and its ends in our DFT code, with the learned potential PET-MAD choosing the steps, 2 runs (85 atoms): 708 to 4,320 s each on 16 vCPUs (AMD EPYC, Intel Xeon).", "rev-vdW-DF2 relaxation of a slab in our DFT code (80 atoms): 40 s on 16 vCPUs (Intel Xeon).", "rev-vdW-DF2 single point on a slab in our DFT code, with a search for lower electronic states, 3 runs (80 to 85 atoms): 38 to 545 s each on 16 vCPUs (AMD EPYC, Intel Xeon).", "r²SCAN+rVV10 single point on a slab in our DFT code, with a search for lower electronic states, 2 runs (80 to 85 atoms): 183 to 477 s each on 16 vCPUs (AMD EPYC, Intel Xeon).", "optB88-vdW single point on a slab in our DFT code, with a search for lower electronic states, 2 runs (80 to 85 atoms): 35 to 45 s each on 16 vCPUs (AMD EPYC).", "RPBE single point on a slab in our DFT code, with a search for lower electronic states, 2 runs (80 to 85 atoms): 28 to 35 s each on 16 vCPUs (AMD EPYC).", "searches for saddles and their ends with a learned potential, and not DFT (85 atoms): 15 s on one shared H100.", "rev-vdW-DF2 force constants of an adsorbate by finite differences in our DFT code (85 atoms): 1,364 s on 16 vCPUs (Intel Xeon)."]}